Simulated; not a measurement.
{"formula": "ErZnTl", "space_group": "P6_3/mmc", "property": "surface energy and work function", "of": {"face": "(1 1 -2 1)", "terminations": ["Er, with ZnTl at 0.55 Å beneath it as cut", "ZnTl, with Er at 0.55 Å beneath it as cut"]}, "method": {"name": "r²SCAN on a slab", "program": "our DFT code", "known_error": "In our r²SCAN tests, work functions were 0.2 eV too low on average and up to 0.7 (37 faces of 16 crystals), and five elements' mean surface energies within 21% of measurement; compounds' are untested."}, "notes": ["The surface stress is rough: in our test on one face of a metal, it went from 0.8 to 1.9 N/m with the mesh and the thickness.", "The cut breaks 14.8 Er–Tl (3.22 Å), 14.8 Er–Zn (3.22 Å), 6.6 Zn–Tl (2.66 Å) and 1.6 Er–Er (3.62 Å) bonds per nm², for the two new faces together.", "The slab's two sides differ, so its energy and stress are their means, and any pair of numbers is in the order of the terminations.", "The slab is bare and stoichiometric. A learned potential (PET-OMat) chose its cut and starting positions, from which r²SCAN relaxed it, with its middle held. A reconstruction may have been missed, and no other thickness was tried.", "The values leave out spin–orbit coupling.", "The remaining notes are on the crystal's structure and ground state.", "A real form can lie above another if it is made at high pressure or temperature. DFT can also misrank two forms, as r²SCAN puts rutile above anatase, and hcp Co above bcc.", "Er is calculated as trivalent, with its 4f electrons held in the core, so their moment and levels are left out. Its PAW file is pslibrary's, regenerated with an added f projector that was set by agreement with VASP.", "The ground state's values with spin–orbit coupling are our DFT code's without it, plus the changes that VASP finds in r²SCAN, since our DFT code can't add it with our PAW files that hold 4f electrons in the core."], "caution": "Some of these results are doubtful; see the notes after them.", "values": {"mean_surface_energy_J_per_m2": 1.17, "work_function_eV": [3.71, 4.08], "mean_tensile_surface_stress_averaged_over_directions_N_per_m": 1.4, "outer_atoms_move_out_from_slab_middle_A": [{"Er": -0.29}, {"Tl": 0.36, "Zn": -0.24}]}, "structure": {"cell": {"a": 4.612, "c": 7.232}, "sites": [["Er", "2a", 0, 0, 0], ["Zn", "2c", "1/3", "2/3", 0.25], ["Tl", "2d", "1/3", "2/3", 0.75]], "relaxed_in": "r²SCAN", "starting_structure": "a calculated one from the Materials Project", "slab": {"atoms": 30, "thickness_A": 11.0, "surface_cell": {"a": 7.99, "b": 8.58, "gamma": 62.2}}}, "ground_state": {"method": "r²SCAN", "program": "our DFT code", "energy_above_hull_meV_per_atom": 60, "magnetic_order_without_4f_moments": "none"}, "notes_on_the_results": {"notes": ["Relaxed in a learned potential, the crystal itself gains a little by distorting, which may have lowered this surface energy by up to 0.09 J/m².", "Another cut of this face gives 1.15 J/m², as the mean of its two sides.", "Another cut of this face gives 1.16 J/m².", "The remaining notes are on the crystal's structure and ground state.", "The crystal lies 60 meV per atom above another structure of this formula, one built by analogy with a form of ErZnGa, in space group P6_3mc."]}, "run_times": {"this_property": ["The learned potential PET-OMat, first guess at the structure, which DFT may not use (6 atoms): 11 s on 4 vCPUs (AMD EPYC).", "The learned potential PET-OMat, screening and relaxations of candidate slabs, 4 runs (at most 112 atoms): from 58 s (1 face) to 5.2 min (13 faces) on 16 vCPUs (AMD EPYC), summing to 8.8 min.", "Our DFT code, r²SCAN relaxation in a fixed cell, 7 runs (cell with vacuum): from 87 s (48 atoms, 20 k-points, 5 steps) to 5.6 min (84 atoms, 8 k-points, 12 steps) on 16 vCPUs (AMD EPYC), summing to 20 min.", "Our DFT code, r²SCAN single point, 12 runs: from 26 s (6 atoms, 1,470 k-points) to 3.2 min (60 atoms, 28 k-points, cell with vacuum) on 16 vCPUs (AMD EPYC), summing to 19 min.", "Together these used 13 vCPU-hours.", "These runs were for 7 cuts of its faces together."]}}